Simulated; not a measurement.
{"series": "the step X–Y + H₂ → X–H + H–Y (X and Y are the bond's own atoms), at the bonds of one interface in a stack of amorphous ZrO₂ on amorphous SiO₂, at interface 1, amorphous ZrO₂ under amorphous SiO₂", "what_changes": "the bond", "about": "These values are gathered from the members' own records, and the series may have further members that aren't given here. A pair of members is compared in the methods that have both. The methods disagree on it if two put it in opposite orders, each by more than any stated margin, and it's otherwise too close to tell if one is within that margin. Signs are counted likewise. A percentage is null where the mean size is within the margin. Agreement between methods doesn't show that they're right.", "quantities": [{"quantity": "the barrier from the start, in eV", "methods_and_checks": ["Plane-wave PAW DFT, with waves that fade out about a cutoff of 510 eV and end at 561, the one k-point (¼, ¼, ¼) and 0.01 eV of Gaussian smearing. A learned potential proposed each route, and r²SCAN and HSE06 each relaxed its ends and its elastic band, unless a member's note says otherwise. The other hybrids are single points on HSE06's path, and the other functionals on r²SCAN's. Each member has its own lowest route, so the partner atoms can differ, as well as what the series changes. A route has a start and an end. Each is this route's own local minimum, with the reactants or the products side by side, and their lowest form can lie well under it. Against 10 measured activation energies of H₂'s reaction with dangling bonds and of the H's loss, with zero-point terms, HSE06 was 0.35 eV off on average (16% of their size). That missed our marks, but beat predicting no change between like cases. The others' mean misses were: HISS 0.36 eV (17%), r²SCAN 0.39 eV (18%). At the Si and Ge of a channel, its barriers counted from H₂ in the gas were on average 0.33 eV too low (21%), and its energies to free an H atom 0.48 eV too high (18%). Some of the measured barriers count from H₂ dissolved in the oxide, which could move that first error by 0.1 eV (6%) either way. Those are all in Si, SiGe, SiC or SiO₂, and no other material's, passivant's or step's energy was checked."], "members": [{"member": "one of the stack's own Si–O bonds, at Si134–O83, 1.4 Å into the amorphous SiO₂ from interface 1, amorphous ZrO₂ under amorphous SiO₂", "note": "In r²SCAN another route's end, with the products placed otherwise, lies 1.07 eV under this one's, so the barrier from there is that much higher.", "HSE06": 3.99, "HISS": 4.17, "r²SCAN": 3.98, "r²SCAN+rVV10": 3.95, "RPBE": 3.87}, {"member": "one of the stack's own Zr–O bonds, at Zr6–O191, 2.1 Å into the amorphous ZrO₂ from interface 1, amorphous ZrO₂ under amorphous SiO₂", "HSE06": 2.16, "HISS": 2.25, "r²SCAN": 2.25, "r²SCAN+rVV10": 2.23, "RPBE": 2.26}], "agreement": {"margin": 0.05, "all methods": {"on_each_member's_sign": {"agree": 2, "disagree": 0}, "on_each_pair's_order": {"agree": 1, "disagree": 0}}, "HISS against HSE06": {"on_each_member's_sign": {"agree": 2, "disagree": 0}, "on_each_pair's_order": {"agree": 1, "disagree": 0}, "mean_difference": 0.135, "mean_absolute_difference_as_percent_of_the_mean_size": 4.4, "mean_absolute_difference_in_changes_between_members_as_percent_of_their_mean_size": 4.9}, "r²SCAN against HSE06": {"on_each_member's_sign": {"agree": 2, "disagree": 0}, "on_each_pair's_order": {"agree": 1, "disagree": 0}, "mean_difference": 0.04, "mean_absolute_difference_as_percent_of_the_mean_size": 1.6, "mean_absolute_difference_in_changes_between_members_as_percent_of_their_mean_size": 5.5}, "r²SCAN+rVV10 against HSE06": {"on_each_member's_sign": {"agree": 2, "disagree": 0}, "on_each_pair's_order": {"agree": 1, "disagree": 0}, "mean_difference": 0.015, "mean_absolute_difference_as_percent_of_the_mean_size": 1.8, "mean_absolute_difference_in_changes_between_members_as_percent_of_their_mean_size": 6.0}, "RPBE against HSE06": {"on_each_member's_sign": {"agree": 2, "disagree": 0}, "on_each_pair's_order": {"agree": 1, "disagree": 0}, "mean_difference": -0.01, "mean_absolute_difference_as_percent_of_the_mean_size": 3.6, "mean_absolute_difference_in_changes_between_members_as_percent_of_their_mean_size": 12.0}}}, {"quantity": "the reverse barrier, in eV", "methods_and_checks": ["Plane-wave PAW DFT, with waves that fade out about a cutoff of 510 eV and end at 561, the one k-point (¼, ¼, ¼) and 0.01 eV of Gaussian smearing. A learned potential proposed each route, and r²SCAN and HSE06 each relaxed its ends and its elastic band, unless a member's note says otherwise. The other hybrids are single points on HSE06's path, and the other functionals on r²SCAN's. Each member has its own lowest route, so the partner atoms can differ, as well as what the series changes. A route has a start and an end. Each is this route's own local minimum, with the reactants or the products side by side, and their lowest form can lie well under it. Against 10 measured activation energies of H₂'s reaction with dangling bonds and of the H's loss, with zero-point terms, HSE06 was 0.35 eV off on average (16% of their size). That missed our marks, but beat predicting no change between like cases. The others' mean misses were: HISS 0.36 eV (17%), r²SCAN 0.39 eV (18%). At the Si and Ge of a channel, its barriers counted from H₂ in the gas were on average 0.33 eV too low (21%), and its energies to free an H atom 0.48 eV too high (18%). Some of the measured barriers count from H₂ dissolved in the oxide, which could move that first error by 0.1 eV (6%) either way. Those are all in Si, SiGe, SiC or SiO₂, and no other material's, passivant's or step's energy was checked."], "members": [{"member": "one of the stack's own Si–O bonds, at Si134–O83, 1.4 Å into the amorphous SiO₂ from interface 1, amorphous ZrO₂ under amorphous SiO₂", "note": "In r²SCAN another route's end, with the products placed otherwise, lies 1.07 eV under this one's, so the barrier from there is that much higher.", "HSE06": 1.09, "HISS": 1.15, "r²SCAN": 1.01, "r²SCAN+rVV10": 0.99, "RPBE": 1.09}, {"member": "one of the stack's own Zr–O bonds, at Zr6–O191, 2.1 Å into the amorphous ZrO₂ from interface 1, amorphous ZrO₂ under amorphous SiO₂", "HSE06": 0.34, "HISS": 0.37, "r²SCAN": 0.33, "r²SCAN+rVV10": 0.32, "RPBE": 0.33}], "agreement": {"margin": 0.05, "all methods": {"on_each_member's_sign": {"agree": 2, "disagree": 0}, "on_each_pair's_order": {"agree": 1, "disagree": 0}}, "HISS against HSE06": {"on_each_member's_sign": {"agree": 2, "disagree": 0}, "on_each_pair's_order": {"agree": 1, "disagree": 0}, "mean_difference": 0.045, "mean_absolute_difference_as_percent_of_the_mean_size": 6.3, "mean_absolute_difference_in_changes_between_members_as_percent_of_their_mean_size": 4.0}, "r²SCAN against HSE06": {"on_each_member's_sign": {"agree": 2, "disagree": 0}, "on_each_pair's_order": {"agree": 1, "disagree": 0}, "mean_difference": -0.045, "mean_absolute_difference_as_percent_of_the_mean_size": 6.3, "mean_absolute_difference_in_changes_between_members_as_percent_of_their_mean_size": 9.3}, "r²SCAN+rVV10 against HSE06": {"on_each_member's_sign": {"agree": 2, "disagree": 0}, "on_each_pair's_order": {"agree": 1, "disagree": 0}, "mean_difference": -0.06, "mean_absolute_difference_as_percent_of_the_mean_size": 8.4, "mean_absolute_difference_in_changes_between_members_as_percent_of_their_mean_size": 10.7}, "RPBE against HSE06": {"on_each_member's_sign": {"agree": 2, "disagree": 0}, "on_each_pair's_order": {"agree": 1, "disagree": 0}, "mean_difference": -0.005, "mean_absolute_difference_as_percent_of_the_mean_size": 0.7, "mean_absolute_difference_in_changes_between_members_as_percent_of_their_mean_size": 1.3}}}, {"quantity": "the reaction energy, in eV", "methods_and_checks": ["Plane-wave PAW DFT, with waves that fade out about a cutoff of 510 eV and end at 561, the one k-point (¼, ¼, ¼) and 0.01 eV of Gaussian smearing. A learned potential proposed each route, and r²SCAN and HSE06 each relaxed its ends and its elastic band, unless a member's note says otherwise. The other hybrids are single points on HSE06's path, and the other functionals on r²SCAN's. Each member has its own lowest route, so the partner atoms can differ, as well as what the series changes. A route has a start and an end. Each is this route's own local minimum, with the reactants or the products side by side, and their lowest form can lie well under it. Against 10 measured activation energies of H₂'s reaction with dangling bonds and of the H's loss, with zero-point terms, HSE06 was 0.35 eV off on average (16% of their size). That missed our marks, but beat predicting no change between like cases. The others' mean misses were: HISS 0.36 eV (17%), r²SCAN 0.39 eV (18%). At the Si and Ge of a channel, its barriers counted from H₂ in the gas were on average 0.33 eV too low (21%), and its energies to free an H atom 0.48 eV too high (18%). Some of the measured barriers count from H₂ dissolved in the oxide, which could move that first error by 0.1 eV (6%) either way. Those are all in Si, SiGe, SiC or SiO₂, and no other material's, passivant's or step's energy was checked."], "members": [{"member": "one of the stack's own Si–O bonds, at Si134–O83, 1.4 Å into the amorphous SiO₂ from interface 1, amorphous ZrO₂ under amorphous SiO₂", "note": "In r²SCAN another route's end, with the products placed otherwise, lies 1.07 eV under this one's, so the barrier from there is that much higher.", "HSE06": 2.9, "HISS": 3.02, "r²SCAN": 2.97, "r²SCAN+rVV10": 2.96, "RPBE": 2.78}, {"member": "one of the stack's own Zr–O bonds, at Zr6–O191, 2.1 Å into the amorphous ZrO₂ from interface 1, amorphous ZrO₂ under amorphous SiO₂", "HSE06": 1.83, "HISS": 1.88, "r²SCAN": 1.92, "r²SCAN+rVV10": 1.91, "RPBE": 1.93}], "agreement": {"margin": 0.05, "all methods": {"on_each_member's_sign": {"agree": 2, "disagree": 0}, "on_each_pair's_order": {"agree": 1, "disagree": 0}}, "HISS against HSE06": {"on_each_member's_sign": {"agree": 2, "disagree": 0}, "on_each_pair's_order": {"agree": 1, "disagree": 0}, "mean_difference": 0.085, "mean_absolute_difference_as_percent_of_the_mean_size": 3.6, "mean_absolute_difference_in_changes_between_members_as_percent_of_their_mean_size": 6.5}, "r²SCAN against HSE06": {"on_each_member's_sign": {"agree": 2, "disagree": 0}, "on_each_pair's_order": {"agree": 1, "disagree": 0}, "mean_difference": 0.08, "mean_absolute_difference_as_percent_of_the_mean_size": 3.4, "mean_absolute_difference_in_changes_between_members_as_percent_of_their_mean_size": 1.9}, "r²SCAN+rVV10 against HSE06": {"on_each_member's_sign": {"agree": 2, "disagree": 0}, "on_each_pair's_order": {"agree": 1, "disagree": 0}, "mean_difference": 0.07, "mean_absolute_difference_as_percent_of_the_mean_size": 3.0, "mean_absolute_difference_in_changes_between_members_as_percent_of_their_mean_size": 1.9}, "RPBE against HSE06": {"on_each_member's_sign": {"agree": 2, "disagree": 0}, "on_each_pair's_order": {"agree": 1, "disagree": 0}, "mean_difference": -0.01, "mean_absolute_difference_as_percent_of_the_mean_size": 4.7, "mean_absolute_difference_in_changes_between_members_as_percent_of_their_mean_size": 20.6}}}, {"quantity": "the top's height over the separated reactants, with the site neutral, any molecule in the gas and any carrier at the band edge of amorphous ZrO₂, in eV", "methods_and_checks": ["Plane-wave PAW DFT, with waves that fade out about a cutoff of 510 eV and end at 561, the one k-point (¼, ¼, ¼) and 0.01 eV of Gaussian smearing. A learned potential proposed each route, and r²SCAN and HSE06 each relaxed its ends and its elastic band, unless a member's note says otherwise. The other hybrids are single points on HSE06's path, and the other functionals on r²SCAN's. Each member has its own lowest route, so the partner atoms can differ, as well as what the series changes. A route has a start and an end. Each is this route's own local minimum, with the reactants or the products side by side, and their lowest form can lie well under it. Against 10 measured activation energies of H₂'s reaction with dangling bonds and of the H's loss, with zero-point terms, HSE06 was 0.35 eV off on average (16% of their size). That missed our marks, but beat predicting no change between like cases. The others' mean misses were: HISS 0.36 eV (17%), r²SCAN 0.39 eV (18%). At the Si and Ge of a channel, its barriers counted from H₂ in the gas were on average 0.33 eV too low (21%), and its energies to free an H atom 0.48 eV too high (18%). Some of the measured barriers count from H₂ dissolved in the oxide, which could move that first error by 0.1 eV (6%) either way. Those are all in Si, SiGe, SiC or SiO₂, and no other material's, passivant's or step's energy was checked."], "members": [{"member": "one of the stack's own Si–O bonds, at Si134–O83, 1.4 Å into the amorphous SiO₂ from interface 1, amorphous ZrO₂ under amorphous SiO₂", "note": "In r²SCAN another route's end, with the products placed otherwise, lies 1.07 eV under this one's, so the barrier from there is that much higher.", "HSE06": 4.08, "HISS": 4.23, "r²SCAN": 3.97, "r²SCAN+rVV10": 3.83, "RPBE": 4.15}, {"member": "one of the stack's own Zr–O bonds, at Zr6–O191, 2.1 Å into the amorphous ZrO₂ from interface 1, amorphous ZrO₂ under amorphous SiO₂", "HSE06": 2.25, "HISS": 2.31, "r²SCAN": 2.24, "r²SCAN+rVV10": 2.11, "RPBE": 2.54}], "agreement": {"margin": 0.05, "all methods": {"on_each_member's_sign": {"agree": 2, "disagree": 0}, "on_each_pair's_order": {"agree": 1, "disagree": 0}}, "HISS against HSE06": {"on_each_member's_sign": {"agree": 2, "disagree": 0}, "on_each_pair's_order": {"agree": 1, "disagree": 0}, "mean_difference": 0.105, "mean_absolute_difference_as_percent_of_the_mean_size": 3.3, "mean_absolute_difference_in_changes_between_members_as_percent_of_their_mean_size": 4.9}, "r²SCAN against HSE06": {"on_each_member's_sign": {"agree": 2, "disagree": 0}, "on_each_pair's_order": {"agree": 1, "disagree": 0}, "mean_difference": -0.06, "mean_absolute_difference_as_percent_of_the_mean_size": 1.9, "mean_absolute_difference_in_changes_between_members_as_percent_of_their_mean_size": 5.5}, "r²SCAN+rVV10 against HSE06": {"on_each_member's_sign": {"agree": 2, "disagree": 0}, "on_each_pair's_order": {"agree": 1, "disagree": 0}, "mean_difference": -0.195, "mean_absolute_difference_as_percent_of_the_mean_size": 6.2, "mean_absolute_difference_in_changes_between_members_as_percent_of_their_mean_size": 6.0}, "RPBE against HSE06": {"on_each_member's_sign": {"agree": 2, "disagree": 0}, "on_each_pair's_order": {"agree": 1, "disagree": 0}, "mean_difference": 0.18, "mean_absolute_difference_as_percent_of_the_mean_size": 5.7, "mean_absolute_difference_in_changes_between_members_as_percent_of_their_mean_size": 12.0}}}]}